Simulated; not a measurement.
{"formula": "Y6P5F", "space_group": "C2/m", "property": "Bader charges", "method": {"name": "r²SCAN, with Bader's analysis of the density", "program": "our DFT code", "known_error": "In our tests on over 100 crystals, our DFT code's and VASP's mean charges of an element differed by 0.01 e in the median, and by about 0.3 e at most, in perchlorates, where our DFT code's match a calculation with all the electrons."}, "notes": ["A Bader charge is not an oxidation state: in a salt it's usually smaller, and in an alloy it also counts how the atoms share the space.", "Our own script averages the atoms' charges, and gives any maximum of the density on a bond between two like atoms of a non-metal or metalloid to those atoms.", "Electrons between the atoms, as in an electride, count as an atom's unless the density has a maximum there."], "structure": {"cell": {"a": 6.865, "b": 11.882, "c": 6.865, "beta": 109.4}, "sites": [["Y", "4i", 0.2437, 0, 0.7559], ["Y", "8j", 0.2446, 0.1707, 0.2461], ["P", "2a", 0, 0, 0], ["P", "4g", 0, 0.3351, 0], ["P", "4h", 0, 0.1669, 0.5], ["F", "2d", 0, 0.5, 0.5]], "relaxed_in": "r²SCAN", "starting_structure": "a calculated one from the Alexandria database"}, "values": {"mean_charges_e": {"Y": 1.81, "P": -1.98, "F": -0.93}, "mean_basin_volumes_Å3": {"Y": 15.6, "P": 30.7, "F": 17.2}}, "ground_state": {"method": "r²SCAN", "program": "our DFT code", "energy_above_hull_meV_per_atom": 48, "magnetic_order": "none"}, "run_times": {"this_property": ["Our DFT code, r²SCAN single point with Bader charges (12 atoms, 7×7×7 k-mesh): 15 s on 16 vCPUs (AMD EPYC)."]}}